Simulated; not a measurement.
{"formula": "MgPd5Pt6", "space_group": "Immm", "property": "Bader charges", "method": {"name": "r²SCAN, with Bader's analysis of the density", "program": "our DFT code", "known_error": "In our tests on over 100 crystals, our DFT code's and VASP's mean charges of an element differed by 0.01 e in the median, and by about 0.3 e at most, in perchlorates, where our DFT code's match a calculation with all the electrons."}, "notes": ["Sites are numbered by element in the order of the structure's list, and are given only where an element's atoms differ by 0.05 e or more.", "A Bader charge is not an oxidation state: in a salt it's usually smaller, and in an alloy it also counts how the atoms share the space.", "Our own script averages the atoms' charges, and gives any maximum of the density on a bond between two like atoms of a non-metal or metalloid to those atoms.", "Electrons between the atoms, as in an electride, count as an atom's unless the density has a maximum there.", "The values leave out spin–orbit coupling."], "structure": {"cell": {"a": 3.897, "b": 7.937, "c": 11.71}, "sites": [["Mg", "2a", 0, 0, 0], ["Pd", "2d", 0.5, 0, 0.5], ["Pd", "4i", 0, 0, 0.3336], ["Pd", "4j", 0.5, 0, 0.1627], ["Pt", "4h", 0, 0.2502, 0.5], ["Pt", "8l", 0, 0.2498, 0.1663]], "relaxed_in": "r²SCAN", "starting_structure": "a calculated one from the Alexandria database"}, "values": {"mean_charges_e": {"Mg": 1.65, "Pd": 0.05, "Pt": -0.31}, "charges_of_unlike_sites_e": {"Pd1": 0.13, "Pd2": 0.12, "Pd3": -0.07, "Pt1": -0.38, "Pt2": -0.28}, "mean_basin_volumes_Å3": {"Mg": 5.0, "Pd": 14.5, "Pt": 17.3}}, "ground_state": {"method": "r²SCAN", "program": "our DFT code", "energy_above_hull_meV_per_atom": 22, "magnetic_order": "none"}, "run_times": {"this_property": ["Our DFT code, r²SCAN single point with Bader charges (12 atoms, 540 k-points): 16 s on 16 vCPUs (AMD EPYC)."]}}